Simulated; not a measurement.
{"series": "Re on Ta's site in different crystals", "what_changes": "the host, in order of its band gap", "about": "These values are gathered from the members' own records, and the series may have further members that aren't given here. A pair of members is compared in the methods that have both. The methods disagree on it if two put it in opposite orders, each by more than any stated margin, and it's otherwise too close to tell if one is within that margin. Signs are counted likewise. A percentage is null where the mean size is within the margin. Agreement between methods doesn't show that they're right.", "quantities": [{"quantity": "the donor level, at which it stops being positive, in eV below the conduction-band bottom", "methods_and_checks": ["Each member is one guest atom in a supercell at one k-point, corrected for the cell's size, and usually by a larger cell in r²SCAN, which in narrow gaps has four. With VASP its structures were searched for in PBEsol and relaxed in r²SCAN, with rVV10 where that is named. The hybrids HSE06 and DD-RSH-CAM, in our DFT code, start mainly from those and from each other's, and r²SCAN's levels are set against HSE06's band edges, so the three aren't independent. Spin–orbit coupling is left out. Where an element has several sites, members may be on different ones. A value that isn't settled is left out, and the members' own records have further doubts. On 104 measured levels r²SCAN was 14% of the gap off on average, which passed our mark. It missed on 3d metals on a site and in Ge. On 105 measured levels HSE06 was 13% of the gap off on average, which passed our mark. It missed on 3d metals on a site, on interstitials and in Ge. On 98 measured levels DD-RSH-CAM was 16% of the gap off on average, which passed our mark. It missed on 3d metals on a site, on interstitials, in Ge, on single acceptors, on interstitial hydrogen and on 3d metals. The tests of the method as it's run here weren't blind: the calculation, and our rules for which values count, were refined after results on those cases had been seen, though nothing was fitted to them. In earlier blind tests against measurement, all three passed our mark on hydrogen and missed it on single donors, and r²SCAN passed it on 3d metals and missed it on single acceptors. A level in the gap is never negative, so the tally of signs says nothing here."], "members": [{"member": "Ta3N5 (Cmcm)", "r²SCAN": 0.6, "HSE06": 0.58, "DD-RSH-CAM": 0.64}, {"member": "Ta2O5 (C2/c)", "r²SCAN": 1.94, "HSE06": 1.95, "DD-RSH-CAM": 2.47}, {"member": "LiTaO3 (R3c)", "r²SCAN": 2.28, "HSE06": 2.31, "DD-RSH-CAM": 2.94}], "agreement": {"margin": 0.05, "all methods": {"on_each_member's_sign": {"agree": 3, "disagree": 0}, "on_each_pair's_order": {"agree": 3, "disagree": 0}}, "HSE06 against r²SCAN": {"on_each_member's_sign": {"agree": 3, "disagree": 0}, "on_each_pair's_order": {"agree": 3, "disagree": 0}, "mean_difference": 0.00667, "mean_absolute_difference_as_percent_of_the_mean_size": 1.2, "mean_absolute_difference_in_changes_between_members_as_percent_of_their_mean_size": 3.0}, "DD-RSH-CAM against r²SCAN": {"on_each_member's_sign": {"agree": 3, "disagree": 0}, "on_each_pair's_order": {"agree": 3, "disagree": 0}, "mean_difference": 0.41, "mean_absolute_difference_as_percent_of_the_mean_size": 25.5, "mean_absolute_difference_in_changes_between_members_as_percent_of_their_mean_size": 36.9}}}, {"quantity": "the acceptor level, at which it turns negative, in eV above the valence-band top", "methods_and_checks": ["Each member is one guest atom in a supercell at one k-point, corrected for the cell's size, and usually by a larger cell in r²SCAN, which in narrow gaps has four. With VASP its structures were searched for in PBEsol and relaxed in r²SCAN, with rVV10 where that is named. The hybrids HSE06 and DD-RSH-CAM, in our DFT code, start mainly from those and from each other's, and r²SCAN's levels are set against HSE06's band edges, so the three aren't independent. Spin–orbit coupling is left out. Where an element has several sites, members may be on different ones. A value that isn't settled is left out, and the members' own records have further doubts. On 104 measured levels r²SCAN was 14% of the gap off on average, which passed our mark. It missed on 3d metals on a site and in Ge. On 105 measured levels HSE06 was 13% of the gap off on average, which passed our mark. It missed on 3d metals on a site, on interstitials and in Ge. On 98 measured levels DD-RSH-CAM was 16% of the gap off on average, which passed our mark. It missed on 3d metals on a site, on interstitials, in Ge, on single acceptors, on interstitial hydrogen and on 3d metals. The tests of the method as it's run here weren't blind: the calculation, and our rules for which values count, were refined after results on those cases had been seen, though nothing was fitted to them. In earlier blind tests against measurement, all three passed our mark on hydrogen and missed it on single donors, and r²SCAN passed it on 3d metals and missed it on single acceptors. A level in the gap is never negative, so the tally of signs says nothing here."], "members": [{"member": "Ta3N5 (Cmcm)", "r²SCAN": 2.0, "HSE06": 2.02, "DD-RSH-CAM": 1.97}, {"member": "Ta2O5 (C2/c)", "r²SCAN": 3.04, "HSE06": 3.03, "DD-RSH-CAM": 3.38}, {"member": "LiTaO3 (R3c)", "r²SCAN": 3.38, "HSE06": 3.38, "DD-RSH-CAM": 3.84}], "agreement": {"margin": 0.05, "all methods": {"on_each_member's_sign": {"agree": 3, "disagree": 0}, "on_each_pair's_order": {"agree": 3, "disagree": 0}}, "HSE06 against r²SCAN": {"on_each_member's_sign": {"agree": 3, "disagree": 0}, "on_each_pair's_order": {"agree": 3, "disagree": 0}, "mean_difference": 0.00333, "mean_absolute_difference_as_percent_of_the_mean_size": 0.4, "mean_absolute_difference_in_changes_between_members_as_percent_of_their_mean_size": 2.2}, "DD-RSH-CAM against r²SCAN": {"on_each_member's_sign": {"agree": 3, "disagree": 0}, "on_each_pair's_order": {"agree": 3, "disagree": 0}, "mean_difference": 0.257, "mean_absolute_difference_as_percent_of_the_mean_size": 9.9, "mean_absolute_difference_in_changes_between_members_as_percent_of_their_mean_size": 35.5}}}, {"quantity": "formation energy from the elements at 0 K, with the Fermi level in mid-gap, in eV", "methods_and_checks": ["The guest comes from its element at 0 K, and any atom that it replaces returns to its own, so no compound limits their chemical potentials. The Fermi level is in the middle of HSE06's gap, and each method has its own lowest charge there. The elements have r²SCAN's structures and magnetic orders in each method, but for weak moments and moves worth under 0.05 eV, and any change that r²SCAN found in a larger supercell is added in each. Unless it's noted otherwise, the r²SCAN and rev-vdW-DF2 values are VASP's, shifted by our DFT code's difference from it on single points in r²SCAN. The HSE06 value comes from the same code and supercells as its levels, with no dispersion forces. The rev-vdW-DF2 value comes from single points in VASP on r²SCAN's structures and spins, at each charge within 0.5 eV of the lowest in r²SCAN. HSE06's and rev-vdW-DF2's formation energies haven't been checked against measurements."], "members": [{"member": "Ta3N5 (Cmcm)", "note": "HSE06's value rests on elemental Re and Ta, and a hybrid is poorly suited to a metal with partly filled d bands. The shift of VASP's values is 0.30 eV downwards.", "r²SCAN": 3.62, "HSE06": 3.79, "rev-vdW-DF2": 3.45}, {"member": "Ta2O5 (C2/c)", "note": "HSE06's value rests on elemental Re and Ta, and a hybrid is poorly suited to a metal with partly filled d bands. The shift of VASP's values is 0.55 eV downwards.", "r²SCAN": 5.03, "HSE06": 5.31, "rev-vdW-DF2": 4.61}, {"member": "LiTaO3 (R3c)", "note": "HSE06's value rests on elemental Re and Ta, and a hybrid is poorly suited to a metal with partly filled d bands. The shift of VASP's values is 0.57 eV downwards.", "r²SCAN": 4.98, "HSE06": 5.31, "rev-vdW-DF2": 4.59}], "agreement": {"margin": 0.1, "all methods": {"on_each_member's_sign": {"agree": 3, "disagree": 0}, "on_each_pair's_order": {"agree": 2, "disagree": 0, "too_close_to_tell": 1}}, "HSE06 against r²SCAN": {"on_each_member's_sign": {"agree": 3, "disagree": 0}, "on_each_pair's_order": {"agree": 2, "disagree": 0, "too_close_to_tell": 1}, "mean_difference": 0.26, "mean_absolute_difference_as_percent_of_the_mean_size": 5.7, "mean_absolute_difference_in_changes_between_members_as_percent_of_their_mean_size": 11.3}, "rev-vdW-DF2 against r²SCAN": {"on_each_member's_sign": {"agree": 3, "disagree": 0}, "on_each_pair's_order": {"agree": 2, "disagree": 0, "too_close_to_tell": 1}, "mean_difference": -0.327, "mean_absolute_difference_as_percent_of_the_mean_size": 7.2, "mean_absolute_difference_in_changes_between_members_as_percent_of_their_mean_size": 17.7}}}]}